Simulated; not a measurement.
{"fragment": "TiI4", "formula": "TiI4", "covered_by": "I*, 9 in the cell, or 6.6 a nm²", "face": "γ-TiAl(110)", "about": "Part of a network of reactions for the thermal atomic layer deposition of TiAl on itself. The slab was cut from the crystal at rev-vdW-DF2's lattice (a = 2.808, c = 4.064 Å), and is 8.4 Å thick, with its lowest 57% of atoms held and Al outermost. Its indices are those of the usual four-atom cell, whose a is √2 times that one. In rev-vdW-DF2 it had the lowest surface energy, by only 1 to 3%, of 8 endings of 5 low-index faces that aren't polar, each in its smallest cell, at chemical potentials midway between those of the film's equilibria with its two neighbouring solids. In rev-vdW-DF2's tests of this slab with Cl, CO and an adatom, a finer k-mesh than the energies' moved an energy of adsorption by up to 0.02 eV (1.3%), a wider cell (where the site was the same) by 0.02 eV (1.4%), and more held layers by 0.09 eV (6.0%), where the percentages are of those energies' mean size. The film is taken to be this form of the crystal, though it may grow in another, or be amorphous. The clean slab has no moment in rev-vdW-DF2, but r²SCAN+rVV10 has a magnetic state that is 5 meV an atom lower, which isn't used.", "method": "Plane-wave PAW DFT in our DFT code. rev-vdW-DF2 made the structures and vibrations, from starts that learned potentials proposed, and r²SCAN+rVV10, optB88-vdW and RPBE are single points on those structures. optB88-vdW is close kin to rev-vdW-DF2, so their agreement shows little. RPBE has no dispersion, so it binds large fragments too weakly, to the slab and to each other. A star marks what is adsorbed. Energies are electronic, with no zero-point energy unless they say so. PET-MAD ran with D3 dispersion. The slab is Al48Ti36, with its lowest 48 atoms held, in a cell of 1.37 nm² by 30 Å, with a dipole correction. Its k-mesh is 2×2 shifted for structures and 3×3 for energies, which are extrapolated from a Gaussian smearing of 0.2 eV. Each energy had a search for lower electronic states. rev-vdW-DF2's also tested for a magnet, and the other methods have spin only where it found one. In a bond or a structure the slab's atoms are marked (s) and the layer's (l), and z is from the slab's highest atom under the layer alone. Atoms count as bonded within 1.22 times the sum of their covalent radii plus 0.1 Å, and hollows of different stacking aren't told apart. Wavenumbers are with the slab held still, so by the reduced mass the stretch of a bond to one of its atoms is too low, by up to about half where that atom is much the lighter. The layer is held still too, so the stretch of a heavy atom's bond to one of its light atoms can be several times too low. The layer's copies are spectators, and whatever the equation names is added to them. Every structure has that same count, which stay whole on the slab but are arranged anew, and its energy is taken against the layer alone, as its own search arranged it, which needn't be the lowest way. What is added can squeeze the spectators into the rest of a small cell, which can cost more than on a wide face at this coverage. Only a metal atom that is added, bare or in a complex, may bond to spectators, and not if one of its ligands is their like. Any other bond to one counts as another species, and so as another step. Whether such a layer would form, or last at a process's temperature, isn't tested here.", "the_layer_alone_in_rev-vdW-DF2": {"copies_by_their_bonds": {"I to 2 Al": 5, "I to 1 Al": 2, "I to 2 Al and 2 Ti": 1, "I to 1 Al and 2 Ti": 1}, "it_rebuilds_the_face": "It moves atoms of the slab by up to about 1.4 Å."}, "known_errors": ["Against 9 binding energies of H, O and small molecules on Ru, Rh and Ir, derived from measurements, the mean absolute error was 0.33 eV (29% of the mean size) in rev-vdW-DF2, 0.49 (43%) in r²SCAN+rVV10, 0.33 (29%) in optB88-vdW and 0.29 (25%) in RPBE. In rev-vdW-DF2, all of them were too strong. RPBE's error is mostly that of NH₃ and two alkanes, which it binds too weakly or not at all. In rev-vdW-DF2, 7 differences between them of over 0.2 eV (0.61 on average) were 25% off, and 100% had the right sign. So rev-vdW-DF2 missed our pass mark (0.2 eV and 25%, with differences under 50% off and 85% right in sign). Trends between faces are barely tested. No measured case had a halogen, a precursor or a large ligand, or was on Mo or a compound.", "In all 26 whole reactions that were checked against tabulated enthalpies (of metal halides, carbonyls and RuO₄), all four methods put the way from the gaseous precursor to the film too far uphill, by a mean 1.6 to 1.9 eV a molecule (47% to 57% of the mean size). Their spread doesn't show this error, and how it's shared among the steps is unknown.", "That check is of clean faces. Among spectators only two values were checked, water's binding among O on Ru and CO's barrier to burning among O on Rh (with 0.44 of a layer, against the measured 0.5), and the mean absolute error was 0.18 eV (20% of the mean size) in rev-vdW-DF2, 0.33 (37%) in r²SCAN+rVV10, 0.18 (21%) in optB88-vdW and 0.27 (30%) in RPBE. These are too few for a pass.", "A lower arrangement may exist. A fragment that is no step's reactant has seldom had such a start.", "Of 161 random states and tops on covered faces, a search twice as long from another seed found one lower by over 0.1 eV for 29 (18%), by 1.12 eV at most, and only a higher one for 25. It found one for 1 of the 2 that had none.", "In 14 random cases with no spin in the narrower cells, VASP's r²SCAN+rVV10 gave the saddles' heights over their two ends within 0.008 eV of this program's on average (1.0% of their mean size), and 0.04 eV at worst."], "search": "The learned potential PET-MAD relaxed 112 starts, and then 64 changes to the lowest. The starts brought the free molecule down onto the layer or into a hole in it, or took its poses from the clean face, so a lower form may lie behind a barrier. Some were set aside, as one of the slab's atoms left its site (18 starts); it bonded to a spectator (8 starts); a spectator rose out of contact with the slab (2 starts). Another learned potential relaxed the lowest again. DFT relaxed 5 of the proposed structures.", "reaction": "TiI4(g) → TiI4*", "its_energy_eV": {"covered": {"rev-vdW-DF2": -0.54, "r²SCAN+rVV10": -0.58, "optB88-vdW": -0.72, "RPBE": 0.26, "range": "0.98 eV, 187% of their mean size (0.18 eV without RPBE)", "signs": "differ, but only by RPBE's"}, "clean": {"rev-vdW-DF2": -0.99, "r²SCAN+rVV10": -0.96, "optB88-vdW": -1.12, "RPBE": -0.17}}, "rise_from_the_clean_face_eV": {"rev-vdW-DF2": 0.45, "r²SCAN+rVV10": 0.38, "optB88-vdW": 0.4, "RPBE": 0.43, "range": "0.07 eV, 17% of their mean size (0.07 eV without RPBE)", "signs": "agree"}, "in_rev-vdW-DF2": {"bonded": "it lies clear of the slab", "bonded_on_the_clean_face": "I to 1 Al (×3)", "bonds_to_the_slab_Å": "none, and the nearest contact is 5.01 Å", "own_bonds_Å": {"Ti1–I2": 2.55, "Ti1–I3": 2.55, "Ti1–I4": 2.56, "Ti1–I5": 2.56}, "bader_charge_e": -0.02, "bader_charges_e": {"Ti1": 1.55, "I2": -0.39, "I3": -0.39, "I4": -0.39, "I5": -0.4}, "work_function_eV": {"the_layer_alone": 4.96, "with_it": 4.94}, "wavenumbers_cm-1": "6 8 10 16 18 22 49 50 61 63 64 153 311 314 319", "to_the_nearest_spectators_Å": ["I5–I(l) 4.00", "I2–I(l) 4.15", "I4–I(l) 4.19"], "structure_Å": "Ti1 0.00 0.00 5.80; I2 2.40 -0.67 5.24; I3 -0.18 0.53 8.28; I4 -1.60 -1.90 5.21; I5 -0.60 2.09 4.45; I(l) -1.35 2.70 0.57; I(l) 4.36 -1.22 1.63; I(l) 0.31 -1.18 1.55"}, "notes": ["TiI4* is bound differently on the clean face (I to 1 Al (×3)), so the two faces' values are of unlike states."], "doubts": ["Some of these results are doubtful; see the notes after them."], "notes_on_the_results": {"doubts": ["TiI4*, with the layer, moves an atom of the slab by about 1.37 Å, so it doesn't simply lie on the face as that was cut.", "TiI4* on the clean face has a moment, but r²SCAN+rVV10 would make the whole slab a magnet. So that method ran without spin, and its energy includes rev-vdW-DF2's change with spin, of -0.06 eV.", "TiI4* on the clean face has a moment in RPBE that differs from rev-vdW-DF2's by over 2 μB, so that energy may include the slab's own magnetism."]}, "run_times": ["a search for a fragment's layers with the learned potential PET-MAD (98 atoms): 3,513 s on 16 vCPUs (AMD EPYC).", "anneals by molecular dynamics, and relaxations with a learned potential, and not DFT (93 atoms): 128 s on one shared H100.", "relaxations with a learned potential, and not DFT, 2 runs (93 to 98 atoms): 2 s each on one shared H100.", "rev-vdW-DF2 relaxation of a slab in our DFT code, 9 runs (93 to 98 atoms): 62 to 350 s each on 16 vCPUs (AMD EPYC, Intel Xeon).", "rev-vdW-DF2 single point on a slab in our DFT code, with a search for lower electronic states, 4 runs (93 to 98 atoms): 27 to 698 s each on 16 vCPUs (AMD EPYC, Intel Xeon).", "a search for a fragment's poses with the learned potential PET-MAD (89 atoms): 401 s on 16 vCPUs (AMD EPYC).", "a search for a fragment's poses among spectators with the learned potential PET-MAD (98 atoms): 722 s on 16 vCPUs (AMD EPYC).", "r²SCAN+rVV10 single point on a slab in our DFT code, with a search for lower electronic states, 2 runs (93 to 98 atoms): 208 to 403 s each on 16 vCPUs (AMD EPYC, Intel Xeon).", "optB88-vdW single point on a slab in our DFT code, with a search for lower electronic states, 2 runs (93 to 98 atoms): 44 to 62 s each on 16 vCPUs (AMD EPYC).", "RPBE single point on a slab in our DFT code, with a search for lower electronic states, 2 runs (93 to 98 atoms): 47 to 154 s each on 16 vCPUs (AMD EPYC, Intel Xeon).", "rev-vdW-DF2 force constants of an adsorbate by finite differences in our DFT code (98 atoms): 510 s on 16 vCPUs (AMD EPYC)."]}